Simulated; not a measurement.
{"title": "SiH₂Cl₂(g) → SiHCl₂* + H*, at the two atoms of one dimer (bare Si and bare Sn) on Si(001)-2×1", "sort": "dissociative adsorption", "process": "epitaxy on Si from the vapour, or its doping, pretreatment or contamination", "equation": "SiH₂Cl₂(g) → SiHCl₂* + H*", "surface": "Si(001)-2×1: rows of dimers, eight to a cell. It is clean. The site is the two atoms of one dimer (Si and Sn), which are bare. In the equation, * marks a group on the surface.", "molecules": ["dichlorosilane"], "series": [{"series": "dissociative adsorption, as the site's atoms change (reaction: SiH₂Cl₂(g) → SiHCl₂* + H*; crystal: Si; face: (001)-2×1; cover of the other sites: none; site: the two atoms of one dimer)", "what_changes": "the site's atoms", "here": "at the two atoms of one dimer (bare Si and bare Sn)"}, {"series": "dissociative adsorption, as the reaction changes (crystal: Si; face: (001)-2×1; cover of the other sites: none; at the two atoms of one dimer (bare Si and bare Sn))", "what_changes": "the reaction", "here": "SiH₂Cl₂(g) → SiHCl₂* + H*"}], "method": {"slab": "The slab has 7 atomic layers, and was built at the bulk's r²SCAN+rVV10 lattice constants. Its lowest two layers are held, as is the underside's ending of H. The top's reconstruction and cover were chosen, and weren't tested against others. For this record DFT relaxed all but the 64 held atoms of the slab's 144 (SnSi₁₁₁H₃₂), in a periodic cell of 15.37 by 15.37 Å at 90° (2.36 nm²) that is 25 Å high.", "dft": "Plane-wave PAW DFT in our DFT code, with a cutoff of 510 eV (around which the plane waves fade out), the single k-point (0.25, 0.25), Gaussian smearing of 0.02 eV and a dipole correction. Each gas is one molecule in a box, at the same cutoff. Structures were converged on r²SCAN+rVV10's own forces, to 0.03 eV/Å unless a doubt says otherwise, by our optimiser, in which a learned potential only chooses the next point. Each energy is then a single point with a search for lower electronic states, magnetic ones included. The values in HSE06-D3(BJ), rev-vdW-DF2 and RPBE are such single points on r²SCAN+rVV10's structures, and not those methods' own minima or saddles. RPBE has no dispersion term, so can put a state that dispersion binds, as it does a large adsorbed molecule, far too high. The values on a finer k-mesh are single points on the same structures. VASP 6.6.1 repeated r²SCAN+rVV10's single points, with its own PAW datasets and a cutoff of 600 eV.", "search": "Paths were searched with the potential PET-MAD (PET-MAD-S 1.6, learned from r²SCAN without spin), with D3(BJ) added. From 2 choices of reacting atoms it relaxed 241 poses with the bonds half made, tried to climb from 37 of them to saddles, and drove the bonds from 52 other starts, and found 47 paths, repeats included. The choices were of these sorts: SiHCl₂ goes to the Si atom and H to the Sn atom; SiHCl₂ goes to the Sn atom and H to the Si atom. Some of those tries were on this slab with its other bare atoms of group IV capped by H, since the potential can let them catch the fragments. A saddle from there was only a first guess on the bare slab. 2 of the lowest paths were then tried in DFT. The record gives one that runs downhill from the gas if there is one, and otherwise the lowest, preferring those without side reactions. Each saddle has a negative curvature in DFT, and was followed down on both sides. A lower path, or another reaction altogether, may exist. Any barrier between the gas and the path's start wasn't searched for in DFT.", "zero_point_terms": "They are harmonic, from the vibrations of 11 atoms at and around the reacting bonds, with all the others held. Each is for r²SCAN+rVV10's own states, and needn't suit a method whose value is between others.", "warnings": "The optimiser's points go through the program's interface for dynamics, which can warn of a trajectory's energy whenever the search jumps to an unrelated structure. A real change of electronic state at a given structure shows against its single point, and is then listed as a doubt."}, "known_errors": ["This sort of step missed our check against measurements. Against 3 measured activation energies of hydrides' and HCl's sticking on Si(001) and Ge(001), with zero-point terms added and the lowest of our mechanisms for each, r²SCAN+rVV10 was off by 0.33 eV on average (98% of their mean size), and too low in each. On the same structures the error was 0.26 eV (77%) in HSE06-D3(BJ), 0.21 eV (62%) in rev-vdW-DF2, 0.19 eV (57%) in RPBE. An apparent activation energy of sticking is only a rough measure of the saddle's energy from the gas.", "In 94 random steps of this kind, a second search with two to four times the tries found a path more than 0.1 eV lower, or one with no barrier, in 6, where barriers averaged 1.0 eV. Six slower ones hadn't ended, and neither search can find a mechanism that wasn't among its routes.", "On our structures, mostly of non-metals, VASP's single points repeated 133 of r²SCAN+rVV10's barriers to 0.008 eV on average (1% of their mean size), and 159 reaction energies to 0.012 eV (1%). A finer k-mesh moved such values by under 0.01 eV on average (under 1%), and by 0.17 eV at most.", "Energies are electronic ones, extrapolated to no smearing, with no zero-point, thermal or entropy terms and no spin–orbit coupling. They hold for this slab and coverage, and the slab's size wasn't varied for this case."], "doubts": ["Some of these results are doubtful; see the notes after them."], "reacting_bonds": {"site_and_mechanism": "SiHCl₂ goes to the Sn atom and H to the Si atom", "bonds_to_form": ["Si145–Sn12", "H148–Si11"], "bonds_to_break": ["Si145–H148"]}, "outcome": "One saddle was found on the path. After that the atoms had to be dragged into the product's bonding, and fell out of it when they were let go, so the path's end is no minimum.", "values": [{"quantity": "barrier, for a part of the step", "definition": "The energy of the saddle less that of the adsorbed complex. The path itself starts 0.08 eV above the latter, and no barrier between those two was calculated.", "eV": {"r²SCAN+rVV10": 0.27, "HSE06-D3(BJ)": 0.3, "rev-vdW-DF2": 0.33, "RPBE": 0.28, "r²SCAN+rVV10 on a finer k-mesh": 0.27, "r²SCAN+rVV10 in VASP": 0.27}, "agreement": "The slab's 3 methods with dispersion span 0.06 eV, or 22% of r²SCAN+rVV10's value.", "zero_point_term_to_add_eV": {"r²SCAN+rVV10": -0.05}}, {"quantity": "saddle's energy from the gas, for a part of the step", "definition": "The energy of the saddle less that of the reactants apart. It's negative where the saddle lies below the gas's level.", "eV": {"r²SCAN+rVV10": -0.27, "HSE06-D3(BJ)": -0.39, "rev-vdW-DF2": -0.19, "RPBE": 0.44, "r²SCAN+rVV10 on a finer k-mesh": -0.27, "r²SCAN+rVV10 in VASP": -0.28}, "agreement": "The slab's 3 methods with dispersion agree on the sign, and span 0.20 eV, or 74% of r²SCAN+rVV10's value. RPBE, without dispersion, has the opposite sign to r²SCAN+rVV10.", "zero_point_term_to_add_eV": {"r²SCAN+rVV10": -0.03}}, {"quantity": "adsorption energy", "definition": "The energy of the adsorbed complex less that of the reactants apart. It's negative where the gas binds, before it reacts. Only places near the reacting sites were searched.", "eV": {"r²SCAN+rVV10": -0.54, "HSE06-D3(BJ)": -0.69, "rev-vdW-DF2": -0.51, "RPBE": 0.16, "r²SCAN+rVV10 on a finer k-mesh": -0.54, "r²SCAN+rVV10 in VASP": -0.55}, "agreement": "The slab's 3 methods with dispersion agree on the sign, and span 0.18 eV, or 33% of r²SCAN+rVV10's value. RPBE, without dispersion, has the opposite sign to r²SCAN+rVV10.", "zero_point_term_to_add_eV": {"r²SCAN+rVV10": 0.02}}, {"quantity": "reaction energy to the lowest product found", "definition": "The same equation's energy, to the lowest product of a separate search over sites and conformers, which a learned potential proposed and DFT relaxed. No path to that product was calculated. This case's series take this value. Its route or site, before it relaxed: SiHCl₂ goes to the Sn atom and H to the Si atom. In it Si11 is bonded to H148, Si27, Si23 and Sn12; Sn12 is bonded to Si145, Si28, Si24 and Si11; Si145 is bonded to H149, Cl147, Cl146 and Sn12; H148 is bonded to Si11.", "eV": {"r²SCAN+rVV10": -1.79, "HSE06-D3(BJ)": -1.92, "rev-vdW-DF2": -1.53, "RPBE": -0.87, "r²SCAN+rVV10 on a finer k-mesh": -1.79, "r²SCAN+rVV10 in VASP": -1.8}, "agreement": "The slab's 3 methods with dispersion agree on the sign, and span 0.39 eV, or 22% of r²SCAN+rVV10's value. RPBE, without dispersion, has the same sign as r²SCAN+rVV10."}], "notes": ["Where two minima follow each other on the path, the saddle between them wasn't located. They can differ in conformation or in bonding.", "No rate is given, since the barrier or the vibrations that were calculated don't support one.", "HSE06-D3(BJ)'s values are less sure, since the program warned of the surface before the step, the saddle, intermediate 1 and the adsorbed complex (dispersion reference change)."], "states": {"about": "All of these are r²SCAN+rVV10's, unless a key names another method. An atom's number is its place in the cell, and a bonded neighbour is any atom within about 1.3 times the sum of the covalent radii, which at a saddle can be a mere contact. Energies count from the surface before the step, with any arriving gas far away. An imaginary wavenumber is from DFT's curvature along a direction that the optimiser's model gave, so its size is a lower limit. Stiff vibrations are the harmonic ones above 1300 cm⁻¹, of the atoms around the reacting bonds alone. Bader's charges are left out where their basins were doubtful, and on a slab with covalent bonds between like atoms, where their signs can mislead. Löwdin's are on another scale, and are too positive by the electrons that their orbitals miss, as their mean shows. A slab's gap and edges are those of the whole thin slab at its k-points, surface states and underside included, so they aren't the material's own. Those points omit Γ, so they can overstate even the slab's gap, and serve only to compare states. Where a molecule has no bound empty level, its LUMO is a state of its box. The dipole is the whole cell's, and is positive where its positive end is on top.", "in_order": [{"state": "the surface before the step", "is": "a minimum", "bonded_neighbours_Å": {"Si11": "Si23 2.32, Si27 2.32, Sn12 2.68", "Sn12": "Si24 2.68, Si28 2.68, Si11 2.68"}, "loewdin_charges_e": {"Si11": 0.2, "Sn12": 0.04, "mean of all atoms": 0.04}, "gap_eV": {"r²SCAN+rVV10": 0.61, "HSE06-D3(BJ)": 0.98}, "band_edges_from_the_vacuum_eV": {"r²SCAN+rVV10": {"highest_filled": -5.31, "lowest_empty": -4.7}, "HSE06-D3(BJ)": {"highest_filled": -5.47, "lowest_empty": -4.48}}, "dipole_e_Å": -0.27}, {"state": "the arriving gas", "is": "a molecule of SiH₂Cl₂", "lengths_Å": {"Si145–H148": 1.47}, "stiff_vibrations_per_cm": [2268, 2280], "bonded_neighbours_Å": {"Si145": "H148 1.47, H149 1.47, Cl146 2.04, Cl147 2.04", "H148": "Si145 1.47"}, "loewdin_charges_e": {"Si145": 0.97, "H148": -0.08, "mean of all atoms": 0.07}, "homo_lumo_gap_eV": {"r²SCAN+rVV10": 7.38, "HSE06-D3(BJ)": 8.03}}, {"state": "the adsorbed complex", "is": "a minimum off the path, the lowest that was found with the gas whole, which may lie at another site", "energy_eV": -0.54, "lengths_Å": {"Si145–H148": 1.47, "Cl147–Si11": 2.58, "Si145–Si7": 3.8}, "stiff_vibrations_per_cm": [2269, 2308], "bonded_neighbours_Å": {"Si7": "Si8 2.34, Si19 2.38, Si23 2.39", "Si11": "Si23 2.34, Si27 2.34, Cl147 2.58, Sn12 2.71", "Si145": "H148 1.47, H149 1.47, Cl146 2.03, Cl147 2.11", "Cl147": "Si145 2.11, Si11 2.58", "H148": "Si145 1.47"}, "loewdin_charges_e": {"Si7": -0.19, "Si11": 0.19, "Si145": 0.93, "Cl147": -0.11, "H148": -0.05, "mean of all atoms": 0.04}, "gap_eV": {"r²SCAN+rVV10": 0.62, "HSE06-D3(BJ)": 1.0}, "dipole_e_Å": 0.0, "other_bonds_since_the_reactants": "Si11–Cl147 formed"}, {"state": "the path's start", "is": "a minimum", "energy_eV": -0.45, "lengths_Å": {"Si145–Sn12": 3.96, "H148–Si11": 1.8, "Si145–H148": 1.55}}, {"state": "the saddle", "is": "a saddle", "energy_eV": -0.27, "lengths_Å": {"Si145–Sn12": 3.37, "H148–Si11": 1.57, "Si145–H148": 1.85}, "angles_deg": {"H148–Si145–Sn12": 92, "Si145–H148–Si11": 91}, "imaginary_wavenumber_per_cm": 151, "stiff_vibrations_per_cm": [1812, 2225], "bonded_neighbours_Å": {"Si11": "H148 1.57, Si23 2.34, Si27 2.38, Si145 2.45, Sn12 2.87", "Sn12": "Si28 2.69, Si24 2.70, Si11 2.87", "Si145": "H149 1.48, H148 1.85, Cl146 2.03, Cl147 2.05, Si11 2.45", "H148": "Si11 1.57, Si145 1.85"}, "loewdin_charges_e": {"Si11": 0.03, "Sn12": 0.11, "Si145": 0.9, "H148": 0.03, "mean of all atoms": 0.04}, "gap_eV": {"r²SCAN+rVV10": 0.64, "HSE06-D3(BJ)": 1.02}, "dipole_e_Å": -0.23}, {"state": "intermediate 1", "is": "a minimum", "energy_eV": -0.68, "lengths_Å": {"Si145–Sn12": 3.5, "H148–Si11": 1.51, "Si145–H148": 2.97}, "stiff_vibrations_per_cm": [2023, 2229], "bonded_neighbours_Å": {"Si11": "H148 1.51, Si145 2.35, Si23 2.37, Si27 2.37", "Sn12": "Si28 2.61, Si24 2.62", "Si145": "H149 1.48, Cl146 2.06, Cl147 2.06, Si11 2.35", "H148": "Si11 1.51"}, "loewdin_charges_e": {"Si11": 0.05, "Sn12": 0.29, "Si145": 0.79, "H148": -0.07, "mean of all atoms": 0.04}, "gap_eV": {"r²SCAN+rVV10": 0.63, "HSE06-D3(BJ)": 1.01}, "dipole_e_Å": -0.39, "other_bonds_since_the_reactants": "Si11–Si145 formed, and Si11–Sn12 parted"}, {"state": "the path's end", "is": "no minimum, but the point to which the atoms were dragged", "energy_eV": -0.6, "lengths_Å": {"Si145–Sn12": 3.11, "H148–Si11": 1.51, "Si145–H148": 3.0}, "other_bonds_since_the_reactants": "Si11–Si145 formed"}]}, "structures": {"about": "Positions in Å of the reacting groups and the atoms that hold them, with the vacuum along +z. The slab is periodic in its plane, so two bonded atoms may be printed a cell apart. The minima and saddles are r²SCAN+rVV10's.", "the path's start": "Si11 8.47 7.69 14.73; Sn12 11.01 7.70 15.67; Si23 7.78 5.66 13.77; Si24 11.45 5.82 13.80; Si27 7.77 9.71 13.78; Si28 11.45 9.56 13.80; Si145 7.59 7.10 17.58; Cl146 8.01 8.66 18.79; Cl147 5.79 6.28 17.97; H148 7.41 7.74 16.18; H149 8.65 6.09 17.59", "the saddle": "Si11 8.23 7.66 14.84; Sn12 10.97 7.75 15.67; Si23 7.76 5.63 13.76; Si24 11.41 5.84 13.81; Si27 7.83 9.75 13.76; Si28 11.43 9.60 13.77; Si145 8.04 7.10 17.21; Cl146 8.24 8.79 18.33; Cl147 6.27 6.18 17.65; H148 7.07 7.92 15.87; H149 9.08 6.12 17.58"}, "notes_on_the_results": {"doubts": ["The program warned of the lowest product in HSE06-D3(BJ) (dispersion reference change)."]}, "run_times": ["relaxations with the learned potential PET-MAD and D3(BJ) (144 atoms): 56 s on 8 vCPUs (AMD EPYC).", "r²SCAN+rVV10 relaxation in our DFT code, with the learned potential PET-MAD choosing the steps, 11 runs (144 to 149 atoms): 91 to 350 s each on 16 vCPUs (AMD EPYC, Intel Xeon Platinum 8488C).", "r²SCAN+rVV10 single point in our DFT code, with a search for lower electronic states, 15 runs (144 to 149 atoms): 173 to 358 s each on 16 vCPUs (AMD EPYC, Intel Xeon).", "search for the step's paths with the learned potential PET-MAD and D3(BJ), 2 runs (149 to 163 atoms): 5,291 to 10,120 s each on 16 vCPUs (AMD EPYC).", "r²SCAN+rVV10 relaxation of a molecule in our DFT code, with the learned potential PET-MAD choosing the steps (5 atoms): 17 s on 8 vCPUs (AMD EPYC).", "r²SCAN+rVV10 single point of a molecule in our DFT code, with a search for lower electronic states, 2 runs (5 atoms): 21 to 22 s each on 8 vCPUs (AMD EPYC).", "r²SCAN+rVV10 search for saddles and their ends in our DFT code, with the learned potential PET-MAD choosing the steps (149 atoms): 1,406 s on 16 vCPUs (AMD EPYC).", "rev-vdW-DF2 single point of a molecule in our DFT code, with a search for lower electronic states (5 atoms): 11 s on 8 vCPUs (AMD EPYC).", "RPBE single point of a molecule in our DFT code, with a search for lower electronic states (5 atoms): 7 s on 8 vCPUs (AMD EPYC).", "HSE06-D3(BJ) single point of a molecule in our DFT code, with a search for lower electronic states (5 atoms): 16 s on 8 vCPUs (AMD EPYC).", "rev-vdW-DF2 single point in our DFT code, with a search for lower electronic states, 2 runs (144 to 149 atoms): 97 to 117 s each on 16 vCPUs (AMD EPYC, Intel Xeon).", "RPBE single point in our DFT code, with a search for lower electronic states, 2 runs (144 to 149 atoms): 67 to 112 s each on 16 vCPUs (AMD EPYC, Intel Xeon).", "HSE06-D3(BJ) single point in our DFT code, with a search for lower electronic states (144 atoms): 20 s on one H200.", "r²SCAN+rVV10 single point in our DFT code, with a search for lower electronic states, 2 runs (144 to 149 atoms): 418 to 814 s each on 32 vCPUs (Intel Xeon).", "rev-vdW-DF2 single points on 3 structures in our DFT code, with a search for lower electronic states (149 atoms): 317 s on 16 vCPUs (AMD EPYC).", "RPBE single points on 3 structures in our DFT code, with a search for lower electronic states (149 atoms): 171 s on 16 vCPUs (AMD EPYC).", "HSE06-D3(BJ) single points on 3 structures in our DFT code, with a search for lower electronic states (149 atoms): 64 s on one H200.", "r²SCAN+rVV10 single points on 3 structures in our DFT code, with a search for lower electronic states (149 atoms): 903 s on 32 vCPUs (AMD EPYC).", "r²SCAN+rVV10 force constants by finite differences in our DFT code, 4 runs (144 to 149 atoms): 613 to 1,085 s each on 16 vCPUs (AMD EPYC).", "r²SCAN+rVV10 force constants by finite differences in our DFT code (5 atoms): 58 s on 8 vCPUs (AMD EPYC).", "search for the lowest product with the learned potential PET-MAD and D3(BJ) (149 atoms): 515 s on 16 vCPUs (AMD EPYC).", "HSE06-D3(BJ) single point in our DFT code, with a search for lower electronic states (149 atoms): 903 s on 16 vCPUs (Intel Xeon)."]}